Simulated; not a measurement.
{"formula": "WMoS4", "space_group": "P-3m1", "property": "Seebeck coefficient against doping and temperature", "of": {"carriers": "electrons"}, "method": {"name": "Boltzmann equation at a constant relaxation time, on HSE06's bands with spin–orbit coupling, as our own script fitted them to its levels and r²SCAN's", "program": "The DFT code and BoltzTraP2 26.3.1", "known_error": "In our tests on 16 doped crystals with gaps under 1 eV in r²SCAN, it missed 66 measured coefficients by 20 μV/K in the median, and nine in ten by under 70. Our checks add no k-points between the lines that a note describes, so a value can occasionally be off by several times what they show, above all where many bands cross near an edge, as in a supercell."}, "notes": ["Each mass is that of one parabolic band with as many electrons and the same conductivity or Seebeck coefficient.", "While one sign of carrier conducts, the coefficient depends on how the relaxation time changes with energy, and not on its length. The second set of values has scattering in proportion to the density of states, which in doped crystals missed measurements by more, nearly always falling short, and sometimes had the wrong sign.", "Doping only moves the Fermi level in the static crystal's bands, which is crude at 10²¹ per cm³. Phonon drag and polarons are left out, and whether the crystal can be so doped or so heated isn't calculated."], "caution": "Some of these results are doubtful; see the notes after them.", "values": {"net_doping_per_cm3": [1e+18, 1e+19, 1e+20, 1e+21], "seebeck_coefficient_microvolt_per_K": {"300 K": [-543, -345, -160, -57], "600 K": [-646, -448, -258, -104], "900 K": [-707, -511, -316, -143]}, "seebeck_coefficient_with_scattering_by_density_of_states_microvolt_per_K": {"300 K": [-511, -313, -114, -31], "600 K": [-580, -382, -187, -51], "900 K": [-627, -437, -242, -78]}, "seebeck_coefficient_by_axis_microvolt_per_K": {"a": {"300 K": [-541, -344, -158, -58], "600 K": [-644, -446, -256, -104], "900 K": [-705, -509, -314, -141]}, "c": {"300 K": [null, null, -363, -27], "600 K": [-742, -542, -333, -124], "900 K": [-773, -578, -378, -191]}}, "conductivity_over_relaxation_time_1e18_per_ohm_m_s": {"300 K": [0.045, 0.45, 4.3, 32], "600 K": [0.038, 0.38, 3.7, 30], "900 K": [0.033, 0.33, 3.2, 27]}, "conductivity_over_relaxation_time_by_axis_1e18_per_ohm_m_s": {"a": {"300 K": [0.067, 0.67, 6.4, 46], "600 K": [0.056, 0.56, 5.4, 43], "900 K": [0.048, 0.48, 4.7, 39]}, "c": {"300 K": [null, null, 0.13, 3.4], "600 K": [0.0024, 0.024, 0.27, 3.1], "900 K": [0.0029, 0.029, 0.3, 3.2]}}, "undoped_seebeck_coefficient_microvolt_per_K": {"600 K": -199, "900 K": -86}, "undoped_seebeck_coefficient_with_scattering_by_density_of_states_microvolt_per_K": {"600 K": 626, "900 K": 514}, "undoped_seebeck_coefficient_by_axis_microvolt_per_K": {"a": {"600 K": -211, "900 K": -99}, "c": {"600 K": 213, "900 K": 216}}, "undoped_conductivity_over_relaxation_time_1e18_per_ohm_m_s": {"600 K": 1.7e-05, "900 K": 0.002}, "undoped_conductivity_over_relaxation_time_by_axis_1e18_per_ohm_m_s": {"a": {"600 K": 2.4e-05, "900 K": 0.0029}, "c": {"600 K": 1.5e-06, "900 K": 0.00025}}, "undoped_carriers_of_each_sign_per_cm3": {"600 K": 240000000000000.0, "900 K": 3.2e+16}, "fermi_level_above_the_conduction_band_bottom_eV": {"300 K": [-0.11, -0.05, 0.03, 0.18], "600 K": [-0.27, -0.15, -0.02, 0.17], "900 K": [-0.46, -0.28, -0.09, 0.14]}, "conductivity_mass_in_electron_masses": {"300 K": [0.62, 0.63, 0.66, 0.88], "600 K": [0.73, 0.74, 0.76, 0.94], "900 K": [0.86, 0.86, 0.88, 1.0]}, "seebeck_mass_in_electron_masses": {"300 K": [1.5, 1.5, 1.4, 1.9], "600 K": [1.6, 1.6, 1.7, 1.9], "900 K": [1.8, 1.8, 1.8, 1.9]}, "highest_power_factor_over_relaxation_time_1e10_W_per_m_K2_s": {"300 K": 13, "600 K": 35, "900 K": 56}, "doping_at_that_power_factor_per_cm3": {"300 K": 5e+20, "600 K": 6e+20, "900 K": 8e+20}, "seebeck_coefficient_at_that_power_factor_microvolt_per_K": {"300 K": -84, "600 K": -138, "900 K": -155}, "with_a_coefficient_of_at_least_100_microvolt_per_K": {"highest_power_factor_over_relaxation_time_1e10_W_per_m_K2_s": {"300 K": 12}, "doping_at_that_power_factor_per_cm3": {"300 K": 3e+20}, "seebeck_coefficient_at_that_power_factor_microvolt_per_K": {"300 K": -100}}, "gap_of_these_bands_eV": 1.33}, "structure": {"cell": {"a": 3.172, "c": 24.925}, "sites": [["W", "2d", "1/3", "2/3", 0.1253], ["Mo", "2d", "1/3", "2/3", 0.6247], ["S", "2d", "1/3", "2/3", 0.3128], ["S", "2d", "1/3", "2/3", 0.4377], ["S", "2d", "1/3", "2/3", 0.8121], ["S", "2d", "1/3", "2/3", 0.9374]], "relaxed_in": "r²SCAN+rVV10", "starting_structure": "a calculated one from the Alexandria database"}, "ground_state": {"method": "r²SCAN+rVV10", "program": "dft", "energy_above_hull_meV_per_atom": 0, "magnetic_order": "none"}, "notes_on_the_results": {"notes": ["The bands are r²SCAN's, corrected by a fit to HSE06's own levels at 36 k-points. Near the edges the fit misses a point that is left out of it by about 5 meV, on average.", "The bands have a gap of 1.33 eV, against a gap of 0.96 eV in r²SCAN with spin–orbit coupling.", "The sums count the calculated bands' states within 1.2 eV of the band edges, with BoltzTraP2's limit on the Fermi function's argument (fd._FD_XMAX) set to 60. For the second set, our script finds the mean squared velocity at each energy in bins of 0.005 meV, on up to eight randomly shifted k-meshes.", "BoltzTraP2 interpolated the bands from 652 k-points that symmetry leaves distinct, and misses further points near the edges by about 1 meV. The crystal's lattice planes lie up to 24.9 Å apart, so each k-point near a band edge was put on a line of 16 across the zone, at right angles to those planes. As a check, the sums were repeated with lines of half as many, and with a Fourier series that is smoother from one line to the next, each time with other random shifts. That changes the given tables of Seebeck coefficients and conductivities by 3% or less, with a coefficient's size taken as at least 86 μV/K and at most 500. The values along an axis are null wherever it conducts under 2% as well as the best, since the fit's errors of a few meV can exceed the bands' own dispersion along it.", "The undoped values hang on the gap, and the coefficient above all on the assumption that electrons and holes have the same relaxation time. At 600 and 900 K the two sets disagree even in its sign, so the bands alone don't settle it. At 600 and 900 K they hold only for a perfect crystal, since a real one's defects can outnumber so few carriers. At 300 K so few carriers cross the gap that they aren't given.", "The values without an axis are for grains of all orientations side by side. It can conduct under 5% as well along c as it does at best, so the coefficient there is of little use, and a few carriers of the other sign can set it.", "The highest power factor is sought among the dopings of 10¹⁷ to 10²¹ per cm³ that give the coefficient the carriers' own sign, and leave the Fermi level within 0.5 eV of the gap. At 300 K its coefficient is under 100 μV/K in size, so the carriers' own conduction of heat would leave a poor thermoelectric.", "The remaining notes are on the crystal's structure and ground state.", "The crystal's relaxation moved far from the starting structure.", "At its size, the gap in r²SCAN+rVV10 is typically 20 to 40% too narrow, by our tests, and can be under half the real one."]}, "run_times": {"this_property": ["r²SCAN single point, 2 runs (12 atoms): 4 s (49 k-points) and 21 s (225 k-points) on 4 vCPUs.", "r²SCAN single point with band energies (12 atoms, 144 k-points, bands at 122 k-points): 8 s on 16 vCPUs (AMD EPYC).", "r²SCAN single point with band energies, 2 runs (12 atoms, 144 k-points): 6 s (bands at 21 k-points) and 20 s (bands at 17 k-points) on 4 vCPUs.", "r²SCAN+SOC single point with band energies, 10 runs (12 atoms, 144 k-points): from 8 s (bands at 4 k-points) to 2.5 min (bands at 117 k-points) on 16 vCPUs, summing to 7.0 min.", "Gaussian-process model of a hybrid's correction to the bands, 3 runs: 1 to 2 s each on 4 vCPUs (Intel Xeon), summing to 4 s.", "HSE06+SOC single point with band energies, 2 runs (12 atoms, 27 k-points, light settings): 88 s (bands at 12 k-points) and 1.8 min (bands at 18 k-points) on 16 vCPUs (AMD EPYC).", "BoltzTraP2, band interpolation and Boltzmann transport, 3 runs (12 atoms, 10 bands): from 16 s (332 irreducible k-points) to 75 s (652 irreducible k-points) on 4 vCPUs (AMD EPYC), summing to 2.6 min.", "Together these used 3.0 vCPU-hours."]}}